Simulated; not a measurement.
{"formula": "Sr3Pd6Sb5", "space_group": "Pmmn", "property": "orbital make-up of the electronic states", "method": {"name": "r²SCAN, with Löwdin's projections of the states", "program": "our DFT code", "known_error": "In our tests on 61 crystals, our DFT code and VASP agreed within 0.05 eV on a centre and 1 point on a share nine times in ten, but another choice of orbitals often changes a share by 10 to 60% of itself, and typically moves a centre by 0.1 eV, or by 0.3 for an early metal's d and 0.7 for a metal's p."}, "notes": ["Our DFT code projects the states on free atoms' orbitals, made orthogonal by Löwdin's method, and our own script averages over energy, so counts and shares are approximate.", "A shell's centre is the mean energy of the middle 80% of its filled states, over all its element's atoms, and its marks are the means around their 10% and 90% points. Its count includes its share of the bonds, so a formally empty shell has one too.", "Energies are from the Fermi level, and states are counted down to −12 eV, or −17 for Sb 5s and Sb 5p. A shell may have gaps between its marks, so its centre is a mean and needn't be a level. Weight in a distant band can pull a mark far out, and the centre too.", "Densities of states are of both spins, and are converged to about 5%, except beside narrow peaks and in dips. Those at the Fermi level are averaged over about 0.1 eV, so beside a steep edge they take in its tail.", "The rest of the states lies in shells that aren't named, such as most elements' outer s, or in no orbital, as between the atoms. Most metals' empty p shells aren't projected on, so their neighbours' counts and shares take in part of that weight.", "The empty d shell of Sr is projected on for the shares, and not for the counts.", "The d shell of Sr is wide enough to take in part of the neighbours' states, so its weight at the Fermi level can be too high.", "These states are calculated without spin–orbit coupling, which would split Sb 5p."], "structure": {"origin_choice": 2, "cell": {"a": 4.484, "b": 13.63, "c": 10.59}, "sites": [["Sr", "2a", 0.25, 0.25, 0.2472], ["Sr", "4e", 0.25, 0.5838, 0.252], ["Pd", "2b", 0.25, 0.75, -0.007], ["Pd", "2b", 0.25, 0.75, 0.4964], ["Pd", "4e", 0.25, 0.0843, 1.0016], ["Pd", "4e", 0.25, 0.5632, 0.6077], ["Sb", "2a", 0.25, 0.25, 0.8671], ["Sb", "4e", 0.25, 0.1251, 0.5169], ["Sb", "4e", 0.25, 0.5796, 0.8617]], "relaxed_in": "r²SCAN", "starting_structure": "a calculated one from the Alexandria database"}, "values": {"filled_shells": {"Pd 4d": {"electrons_per_atom": 9.4, "centre_eV": -3.11, "lower_mark_eV": -4.6, "upper_mark_eV": -1.5}, "Sb 5s": {"electrons_per_atom": 1.7, "centre_eV": -9.69, "lower_mark_eV": -10.6, "upper_mark_eV": -4.4}, "Sb 5p": {"electrons_per_atom": 3.8, "centre_eV": -3.1, "lower_mark_eV": -5.1, "upper_mark_eV": -0.6}}, "states_at_the_fermi_level_per_eV_per_atom": 0.4, "mean_states_per_eV_per_atom_in_ranges_from_the_fermi_level": {"−1.5 to 0 eV": 0.59, "−0.3 to 0 eV": 0.44, "0 to 0.3 eV": 0.49, "0 to 1.5 eV": 0.36}, "shares_at_the_fermi_level_percent": {"Sb 5p": 44, "Pd 4d": 31, "Sr 4d": 18, "Sb 5s": 2, "the rest": 6}, "states_at_the_fermi_level_per_eV_per_atom_of_its_element": {"Sr 4d": 0.33, "Pd 4d": 0.29, "Sb 5s": 0.022, "Sb 5p": 0.49}}, "ground_state": {"method": "r²SCAN", "program": "our DFT code", "energy_above_hull_meV_per_atom": 10, "magnetic_order": "none"}, "notes_on_the_results": {"notes": ["Within 1.5 eV of the Fermi level the density of states, per eV and atom and averaged over about 0.1 eV, is highest (0.99) at −1.00 eV. It stays above half of that from −1.33 to −0.53 eV. Within 1.5 eV of the Fermi level it is lowest (0.19) at the upper end of that range."]}, "run_times": {"this_property": ["Our DFT code, r²SCAN single point with density of states, 2 runs (28 atoms, 96 k-points, 525-point k-mesh for the density of states): 3.6 to 4.2 min each on 16 vCPUs (Intel Xeon).", "Of these, the runs added for the analysis of the shells (methods run: r²SCAN) used 57 vCPU-minutes.", "Of these, the runs added for the analysis of the Fermi level (methods run: r²SCAN) used 67 vCPU-minutes.", "A calculation may also rest on runs that weren't added for it."]}}